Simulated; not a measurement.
{"series": "dissociative adsorption, as the face changes (reaction: N₂H₄(g) → N₂H₃* + H*; crystal: AlN; cover of the other sites: none)", "what_changes": "the face", "about": "These values are gathered from the members' own records, and the series may have further members that aren't given here. A pair of members is compared in the methods that have both. The methods disagree on it if two put it in opposite orders, each by more than any stated margin, and it's otherwise too close to tell if one is within that margin. Signs are counted likewise. A percentage is null where the mean size is within the margin. Agreement between methods doesn't show that they're right.", "quantities": [{"quantity": "the barrier from the lowest earlier minimum on the surface to the saddle, in eV", "methods_and_checks": ["Plane-wave PAW DFT on slabs in the DFT code, with no zero-point terms. A learned potential proposed the structures, r²SCAN+rVV10 converged them, and any other method is a single point on those. This sort of step missed our check against measurements. Against 3 measured activation energies of hydrides' and HCl's sticking on Si(001) and Ge(001), with zero-point terms added and the lowest of our mechanisms for each, r²SCAN+rVV10 was off by 0.33 eV on average (98% of their mean size), and too low in each. On the same structures the error was 0.26 eV (77%) in HSE06-D3(BJ), 0.21 eV (62%) in rev-vdW-DF2, 0.19 eV (57%) in RPBE. An apparent activation energy of sticking is only a rough measure of the saddle's energy from the gas. RPBE has no dispersion term, so can put a state that dispersion binds, as it does a large adsorbed molecule, far too high. The methods' agreement is therefore also counted without it."], "members": [{"member": "(000-1)-2×2 with metal adatoms, at an adatom and the nearest rest atom (bare Al and bare N)", "r²SCAN+rVV10": 0.58, "HSE06-D3(BJ)": 0.57, "rev-vdW-DF2": 0.46, "RPBE": 0.56, "ωB97M-V": 0.69}, {"member": "(0001)-2×2 with metal adatoms, at an adatom and the nearest rest atom (bare Al and bare Al)", "r²SCAN+rVV10": 0.71, "HSE06-D3(BJ)": 0.85, "rev-vdW-DF2": 0.63, "RPBE": 0.72, "ωB97M-V": 0.94}, {"member": "(10-10), at two bonded surface atoms (bare Al and bare N)", "r²SCAN+rVV10": 0.48, "HSE06-D3(BJ)": 0.5, "rev-vdW-DF2": 0.5, "RPBE": 0.47, "ωB97M-V": 0.54}], "agreement": {"margin": 0.03, "all methods but RPBE": {"on_each_member's_sign": {"agree": 3, "disagree": 0}, "on_each_pair's_order": {"agree": 2, "disagree": 1}}, "all methods": {"on_each_member's_sign": {"agree": 3, "disagree": 0}, "on_each_pair's_order": {"agree": 2, "disagree": 1}}, "HSE06-D3(BJ) against r²SCAN+rVV10": {"on_each_member's_sign": {"agree": 3, "disagree": 0}, "on_each_pair's_order": {"agree": 3, "disagree": 0}, "mean_difference": 0.05, "mean_absolute_difference_as_percent_of_the_mean_size": 9.6, "mean_absolute_difference_in_changes_between_members_as_percent_of_their_mean_size": 65.2}, "rev-vdW-DF2 against r²SCAN+rVV10": {"on_each_member's_sign": {"agree": 3, "disagree": 0}, "on_each_pair's_order": {"agree": 2, "disagree": 1}, "mean_difference": -0.06, "mean_absolute_difference_as_percent_of_the_mean_size": 12.4, "mean_absolute_difference_in_changes_between_members_as_percent_of_their_mean_size": 60.9}, "ωB97M-V against r²SCAN+rVV10": {"on_each_member's_sign": {"agree": 3, "disagree": 0}, "on_each_pair's_order": {"agree": 3, "disagree": 0}, "mean_difference": 0.133, "mean_absolute_difference_as_percent_of_the_mean_size": 22.6, "mean_absolute_difference_in_changes_between_members_as_percent_of_their_mean_size": 73.9}, "RPBE against r²SCAN+rVV10": {"on_each_member's_sign": {"agree": 3, "disagree": 0}, "on_each_pair's_order": {"agree": 3, "disagree": 0}, "mean_difference": -0.00667, "mean_absolute_difference_as_percent_of_the_mean_size": 2.3, "mean_absolute_difference_in_changes_between_members_as_percent_of_their_mean_size": 13.0}}}, {"quantity": "the largest rise on the whole way from the reactants to the products, any desorption included, in eV", "methods_and_checks": ["Plane-wave PAW DFT on slabs in the DFT code, with no zero-point terms. A learned potential proposed the structures, r²SCAN+rVV10 converged them, and any other method is a single point on those. This sort of step missed our check against measurements. Against 3 measured activation energies of hydrides' and HCl's sticking on Si(001) and Ge(001), with zero-point terms added and the lowest of our mechanisms for each, r²SCAN+rVV10 was off by 0.33 eV on average (98% of their mean size), and too low in each. On the same structures the error was 0.26 eV (77%) in HSE06-D3(BJ), 0.21 eV (62%) in rev-vdW-DF2, 0.19 eV (57%) in RPBE. An apparent activation energy of sticking is only a rough measure of the saddle's energy from the gas. RPBE has no dispersion term, so can put a state that dispersion binds, as it does a large adsorbed molecule, far too high. The methods' agreement is therefore also counted without it."], "members": [{"member": "(000-1)-2×2 with metal adatoms, at an adatom and the nearest rest atom (bare Al and bare N)", "r²SCAN+rVV10": 0.58, "HSE06-D3(BJ)": 0.57, "rev-vdW-DF2": 0.46, "RPBE": 0.56, "ωB97M-V": 0.69}, {"member": "(0001)-2×2 with metal adatoms, at an adatom and the nearest rest atom (bare Al and bare Al)", "r²SCAN+rVV10": 0.71, "HSE06-D3(BJ)": 0.85, "rev-vdW-DF2": 0.63, "RPBE": 0.72, "ωB97M-V": 0.94}, {"member": "(10-10), at two bonded surface atoms (bare Al and bare N)", "r²SCAN+rVV10": 0.48, "HSE06-D3(BJ)": 0.5, "rev-vdW-DF2": 0.5, "RPBE": 0.47, "ωB97M-V": 0.54}], "agreement": {"margin": 0.03, "all methods but RPBE": {"on_each_member's_sign": {"agree": 3, "disagree": 0}, "on_each_pair's_order": {"agree": 2, "disagree": 1}}, "all methods": {"on_each_member's_sign": {"agree": 3, "disagree": 0}, "on_each_pair's_order": {"agree": 2, "disagree": 1}}, "HSE06-D3(BJ) against r²SCAN+rVV10": {"on_each_member's_sign": {"agree": 3, "disagree": 0}, "on_each_pair's_order": {"agree": 3, "disagree": 0}, "mean_difference": 0.05, "mean_absolute_difference_as_percent_of_the_mean_size": 9.6, "mean_absolute_difference_in_changes_between_members_as_percent_of_their_mean_size": 65.2}, "rev-vdW-DF2 against r²SCAN+rVV10": {"on_each_member's_sign": {"agree": 3, "disagree": 0}, "on_each_pair's_order": {"agree": 2, "disagree": 1}, "mean_difference": -0.06, "mean_absolute_difference_as_percent_of_the_mean_size": 12.4, "mean_absolute_difference_in_changes_between_members_as_percent_of_their_mean_size": 60.9}, "ωB97M-V against r²SCAN+rVV10": {"on_each_member's_sign": {"agree": 3, "disagree": 0}, "on_each_pair's_order": {"agree": 3, "disagree": 0}, "mean_difference": 0.133, "mean_absolute_difference_as_percent_of_the_mean_size": 22.6, "mean_absolute_difference_in_changes_between_members_as_percent_of_their_mean_size": 73.9}, "RPBE against r²SCAN+rVV10": {"on_each_member's_sign": {"agree": 3, "disagree": 0}, "on_each_pair's_order": {"agree": 3, "disagree": 0}, "mean_difference": -0.00667, "mean_absolute_difference_as_percent_of_the_mean_size": 2.3, "mean_absolute_difference_in_changes_between_members_as_percent_of_their_mean_size": 13.0}}}, {"quantity": "the saddle's energy from the gas, in eV", "methods_and_checks": ["Plane-wave PAW DFT on slabs in the DFT code, with no zero-point terms. A learned potential proposed the structures, r²SCAN+rVV10 converged them, and any other method is a single point on those. This sort of step missed our check against measurements. Against 3 measured activation energies of hydrides' and HCl's sticking on Si(001) and Ge(001), with zero-point terms added and the lowest of our mechanisms for each, r²SCAN+rVV10 was off by 0.33 eV on average (98% of their mean size), and too low in each. On the same structures the error was 0.26 eV (77%) in HSE06-D3(BJ), 0.21 eV (62%) in rev-vdW-DF2, 0.19 eV (57%) in RPBE. An apparent activation energy of sticking is only a rough measure of the saddle's energy from the gas. RPBE has no dispersion term, so can put a state that dispersion binds, as it does a large adsorbed molecule, far too high. The methods' agreement is therefore also counted without it."], "members": [{"member": "(000-1)-2×2 with metal adatoms, at an adatom and the nearest rest atom (bare Al and bare N)", "r²SCAN+rVV10": -1.66, "HSE06-D3(BJ)": -1.67, "rev-vdW-DF2": -1.56, "RPBE": -0.98, "ωB97M-V": -1.55}, {"member": "(0001)-2×2 with metal adatoms, at an adatom and the nearest rest atom (bare Al and bare Al)", "r²SCAN+rVV10": -1.37, "HSE06-D3(BJ)": -1.32, "rev-vdW-DF2": -1.27, "RPBE": -0.51, "ωB97M-V": -1.13}, {"member": "(10-10), at two bonded surface atoms (bare Al and bare N)", "r²SCAN+rVV10": -2.22, "HSE06-D3(BJ)": -2.19, "rev-vdW-DF2": -2.04, "RPBE": -1.33, "ωB97M-V": -2.07}], "agreement": {"margin": 0.03, "all methods but RPBE": {"on_each_member's_sign": {"agree": 3, "disagree": 0}, "on_each_pair's_order": {"agree": 3, "disagree": 0}}, "all methods": {"on_each_member's_sign": {"agree": 3, "disagree": 0}, "on_each_pair's_order": {"agree": 3, "disagree": 0}}, "HSE06-D3(BJ) against r²SCAN+rVV10": {"on_each_member's_sign": {"agree": 3, "disagree": 0}, "on_each_pair's_order": {"agree": 3, "disagree": 0}, "mean_difference": 0.0233, "mean_absolute_difference_as_percent_of_the_mean_size": 1.7, "mean_absolute_difference_in_changes_between_members_as_percent_of_their_mean_size": 7.1}, "rev-vdW-DF2 against r²SCAN+rVV10": {"on_each_member's_sign": {"agree": 3, "disagree": 0}, "on_each_pair's_order": {"agree": 3, "disagree": 0}, "mean_difference": 0.127, "mean_absolute_difference_as_percent_of_the_mean_size": 7.2, "mean_absolute_difference_in_changes_between_members_as_percent_of_their_mean_size": 9.4}, "ωB97M-V against r²SCAN+rVV10": {"on_each_member's_sign": {"agree": 3, "disagree": 0}, "on_each_pair's_order": {"agree": 3, "disagree": 0}, "mean_difference": 0.167, "mean_absolute_difference_as_percent_of_the_mean_size": 9.5, "mean_absolute_difference_in_changes_between_members_as_percent_of_their_mean_size": 15.3}, "RPBE against r²SCAN+rVV10": {"on_each_member's_sign": {"agree": 3, "disagree": 0}, "on_each_pair's_order": {"agree": 3, "disagree": 0}, "mean_difference": 0.81, "mean_absolute_difference_as_percent_of_the_mean_size": 46.3, "mean_absolute_difference_in_changes_between_members_as_percent_of_their_mean_size": 24.7}}}, {"quantity": "the adsorption energy, in eV", "methods_and_checks": ["Plane-wave PAW DFT on slabs in the DFT code, with no zero-point terms. A learned potential proposed the structures, r²SCAN+rVV10 converged them, and any other method is a single point on those. This sort of step missed our check against measurements. Against 3 measured activation energies of hydrides' and HCl's sticking on Si(001) and Ge(001), with zero-point terms added and the lowest of our mechanisms for each, r²SCAN+rVV10 was off by 0.33 eV on average (98% of their mean size), and too low in each. On the same structures the error was 0.26 eV (77%) in HSE06-D3(BJ), 0.21 eV (62%) in rev-vdW-DF2, 0.19 eV (57%) in RPBE. An apparent activation energy of sticking is only a rough measure of the saddle's energy from the gas. RPBE has no dispersion term, so can put a state that dispersion binds, as it does a large adsorbed molecule, far too high. The methods' agreement is therefore also counted without it."], "members": [{"member": "(000-1)-2×2 with metal adatoms, at an adatom and the nearest rest atom (bare Al and bare N)", "r²SCAN+rVV10": -2.25, "HSE06-D3(BJ)": -2.25, "rev-vdW-DF2": -2.02, "RPBE": -1.54, "ωB97M-V": -2.25}, {"member": "(0001)-2×2 with metal adatoms, at an adatom and the nearest rest atom (bare Al and bare Al)", "r²SCAN+rVV10": -2.08, "HSE06-D3(BJ)": -2.17, "rev-vdW-DF2": -1.9, "RPBE": -1.23, "ωB97M-V": -2.07}, {"member": "(10-10), at two bonded surface atoms (bare Al and bare N)", "r²SCAN+rVV10": -2.71, "HSE06-D3(BJ)": -2.68, "rev-vdW-DF2": -2.55, "RPBE": -1.8, "ωB97M-V": -2.61}], "agreement": {"margin": 0.03, "all methods but RPBE": {"on_each_member's_sign": {"agree": 3, "disagree": 0}, "on_each_pair's_order": {"agree": 3, "disagree": 0}}, "all methods": {"on_each_member's_sign": {"agree": 3, "disagree": 0}, "on_each_pair's_order": {"agree": 3, "disagree": 0}}, "HSE06-D3(BJ) against r²SCAN+rVV10": {"on_each_member's_sign": {"agree": 3, "disagree": 0}, "on_each_pair's_order": {"agree": 3, "disagree": 0}, "mean_difference": -0.02, "mean_absolute_difference_as_percent_of_the_mean_size": 1.7, "mean_absolute_difference_in_changes_between_members_as_percent_of_their_mean_size": 19.0}, "rev-vdW-DF2 against r²SCAN+rVV10": {"on_each_member's_sign": {"agree": 3, "disagree": 0}, "on_each_pair's_order": {"agree": 3, "disagree": 0}, "mean_difference": 0.19, "mean_absolute_difference_as_percent_of_the_mean_size": 8.1, "mean_absolute_difference_in_changes_between_members_as_percent_of_their_mean_size": 11.1}, "ωB97M-V against r²SCAN+rVV10": {"on_each_member's_sign": {"agree": 3, "disagree": 0}, "on_each_pair's_order": {"agree": 3, "disagree": 0}, "mean_difference": 0.0367, "mean_absolute_difference_as_percent_of_the_mean_size": 1.6, "mean_absolute_difference_in_changes_between_members_as_percent_of_their_mean_size": 15.9}, "RPBE against r²SCAN+rVV10": {"on_each_member's_sign": {"agree": 3, "disagree": 0}, "on_each_pair's_order": {"agree": 3, "disagree": 0}, "mean_difference": 0.823, "mean_absolute_difference_as_percent_of_the_mean_size": 35.1, "mean_absolute_difference_in_changes_between_members_as_percent_of_their_mean_size": 31.7}}}, {"quantity": "the reaction energy, in eV", "methods_and_checks": ["Plane-wave PAW DFT on slabs in the DFT code, with no zero-point terms. A learned potential proposed the structures, r²SCAN+rVV10 converged them, and any other method is a single point on those. This sort of step missed our check against measurements. Against 3 measured activation energies of hydrides' and HCl's sticking on Si(001) and Ge(001), with zero-point terms added and the lowest of our mechanisms for each, r²SCAN+rVV10 was off by 0.33 eV on average (98% of their mean size), and too low in each. On the same structures the error was 0.26 eV (77%) in HSE06-D3(BJ), 0.21 eV (62%) in rev-vdW-DF2, 0.19 eV (57%) in RPBE. An apparent activation energy of sticking is only a rough measure of the saddle's energy from the gas. RPBE has no dispersion term, so can put a state that dispersion binds, as it does a large adsorbed molecule, far too high. The methods' agreement is therefore also counted without it."], "members": [{"member": "(000-1)-2×2 with metal adatoms, at an adatom and the nearest rest atom (bare Al and bare N)", "r²SCAN+rVV10": -3.15, "HSE06-D3(BJ)": -3.24, "rev-vdW-DF2": -2.93, "RPBE": -2.6, "ωB97M-V": -3.24}, {"member": "(0001)-2×2 with metal adatoms, at an adatom and the nearest rest atom (bare Al and bare Al)", "r²SCAN+rVV10": -2.58, "HSE06-D3(BJ)": -2.54, "rev-vdW-DF2": -2.41, "RPBE": -1.64, "ωB97M-V": -2.68}, {"member": "(10-10), at two bonded surface atoms (bare Al and bare N)", "r²SCAN+rVV10": -3.71, "HSE06-D3(BJ)": -3.72, "rev-vdW-DF2": -3.46, "RPBE": -2.78, "ωB97M-V": -3.71}], "agreement": {"margin": 0.03, "all methods but RPBE": {"on_each_member's_sign": {"agree": 3, "disagree": 0}, "on_each_pair's_order": {"agree": 3, "disagree": 0}}, "all methods": {"on_each_member's_sign": {"agree": 3, "disagree": 0}, "on_each_pair's_order": {"agree": 3, "disagree": 0}}, "HSE06-D3(BJ) against r²SCAN+rVV10": {"on_each_member's_sign": {"agree": 3, "disagree": 0}, "on_each_pair's_order": {"agree": 3, "disagree": 0}, "mean_difference": -0.02, "mean_absolute_difference_as_percent_of_the_mean_size": 1.5, "mean_absolute_difference_in_changes_between_members_as_percent_of_their_mean_size": 11.5}, "rev-vdW-DF2 against r²SCAN+rVV10": {"on_each_member's_sign": {"agree": 3, "disagree": 0}, "on_each_pair's_order": {"agree": 3, "disagree": 0}, "mean_difference": 0.213, "mean_absolute_difference_as_percent_of_the_mean_size": 6.8, "mean_absolute_difference_in_changes_between_members_as_percent_of_their_mean_size": 7.1}, "ωB97M-V against r²SCAN+rVV10": {"on_each_member's_sign": {"agree": 3, "disagree": 0}, "on_each_pair's_order": {"agree": 3, "disagree": 0}, "mean_difference": -0.0633, "mean_absolute_difference_as_percent_of_the_mean_size": 2.0, "mean_absolute_difference_in_changes_between_members_as_percent_of_their_mean_size": 8.8}, "RPBE against r²SCAN+rVV10": {"on_each_member's_sign": {"agree": 3, "disagree": 0}, "on_each_pair's_order": {"agree": 3, "disagree": 0}, "mean_difference": 0.807, "mean_absolute_difference_as_percent_of_the_mean_size": 25.6, "mean_absolute_difference_in_changes_between_members_as_percent_of_their_mean_size": 34.5}}}]}